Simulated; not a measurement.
{"formula": "PdCu2Zn5", "space_group": "I4/mmm", "property": "optical response and colour of a metal", "method": {"name": "r²SCAN", "program": "dft", "known_error": "In our tests on 21 metals, its reflectance near 633 nm missed the measured one by 4 percentage points in the median, but by 19 to 28 in copper, TiN and AuAl₂, and in an earlier test by 38 in VN."}, "notes": ["The spectrum is that of independent particles, without local fields or spin–orbit coupling. The free electrons' damping isn't calculated, but taken as 0.1 eV. The transitions between bands are smeared by 0.1 eV, and their lifetimes, which would smooth peaks and dips, are left out.", "A reflectance is a flat surface's at normal incidence, and the colour is that of its mirror reflection in daylight. They and ε are means over polarisations. The film is free-standing and has that mean ε, and the sunlight is AM1.5G. The sphere is far smaller than the wavelength, and a value for a range is a mean over photon energy.", "r²SCAN puts the filled d bands of Cu too high, so any transitions from them begin too low, in a true metal by some tenths of an eV.", "The lowest plasmon is taken as the first energy at which ε₁ rises through zero with an ε₂ under 2, or under 5 if that zero is sharp. The strongest peak of energy loss can lie far higher. Over 8 eV ε₁ often grazes zero, so the plasmon can be many eV wide, and another zero could have counted. Its energy hasn't been tested against measurement."], "structure": {"cell": {"a": 3.878, "c": 14.005}, "sites": [["Pd", "2a", 0, 0, 0], ["Cu", "4e", 0, 0, 0.2482], ["Zn", "2b", 0, 0, 0.5], ["Zn", "8g", 0, 0.5, 0.1322]], "relaxed_in": "r²SCAN", "starting_structure": "a calculated one from the Alexandria database"}, "values": {"unscreened_plasma_energy_of_free_electrons_eV": 8.14, "least_unscreened_plasma_energy_over_polarisations_eV": 7.39, "polarisation_of_plasmon_and_onset": "across c", "lowest_plasmon_eV": 13.47, "interband_onset_eV": null, "reflectance_percent": {"450 nm": 55, "550 nm": 61, "633 nm": 74, "650 nm": 79}, "permittivity_at_633_nm": {"ε1": -11, "ε2": 7.2}, "interband_ε2": {"0.5 eV": 92, "0.75 eV": 35, "1 eV": 17, "1.25 eV": 10, "1.5 eV": 7.3, "2 eV": 7.1, "3 eV": 9.2, "5 eV": 6.7}, "plasmonic_quality_−ε1/ε2_at_633_nm": 1.5, "colour_CIELAB": {"L*": 83, "a*": 3, "b*": 7, "C*": 8}, "sunlight_absorbed_by_an_opaque_piece_percent": 22, "daylight_through_a_10_nm_film_percent": 36, "width_of_hyperbolic_range_eV": 0.0, "absorption_of_a_small_sphere_in_water_um2_per_um3": {"400 to 700 nm": 23, "700 to 1350 nm": 1.5}, "mean_interband_ε2_from_800_to_2500_nm": 26}, "ground_state": {"method": "r²SCAN", "program": "dft", "energy_above_hull_meV_per_atom": 15, "magnetic_order": "none"}, "notes_on_the_results": {"notes": ["The free electrons' plasma energy is 8.14 eV (8.5 across c and 7.4 along c). The plasmon is given for light polarised across c, where the crystal conducts best. With the transitions between bands, the lowest plasmon lies at 13.47 eV, where that polarisation's ε₁ rises through zero and ε₂, with the free electrons' part, is 1.2.", "Up to 8 eV, the mean ε₂ of the transitions between bands has a local peak of 10 at 2.3 eV. For light polarised across c, the ε₂ of the transitions between bands is already over 1 at 0.3 eV, the lowest energy that is looked at, so no onset is given. A clear window, in which it stays under 1 just above the plasmon, is looked for only where the plasmon lies under 5 eV.", "At 633 nm, depending on the polarisation, it reflects 76% across c and 70% along c, a contrast of 6 points.", "The absorption of a small sphere of it in water has no strong, clear peak between 0.5 and 5 eV, but rises to 80 μm² per μm³ by 5 eV. The sphere's plasmon needs ε₁ near −3.5 and a small ε₂."]}, "run_times": {"this_property": ["r²SCAN single point with independent-particle optics (8 atoms, 576 k-points, 99 bands, k·p interpolation between the k-points): 54 s on 4 vCPUs (AMD EPYC)."]}}